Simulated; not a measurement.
{"formula": "Ba3InSe4Cl", "space_group": "I4/mcm", "property": "orbital make-up of the electronic states", "method": {"name": "r²SCAN+rVV10, with Löwdin's projections of the states", "program": "our DFT code", "known_error": "In our tests on 61 crystals, our DFT code and VASP agreed within 0.05 eV on a centre and 1 point on a share nine times in ten, but another choice of orbitals often changes a share by 10 to 60% of itself, and typically moves a centre by 0.1 eV, or by 0.3 for an early metal's d and 0.7 for a metal's p."}, "notes": ["Our DFT code projects the states on free atoms' orbitals, made orthogonal by Löwdin's method, and our own script averages over energy, so counts and shares are approximate.", "A shell's centre is the mean energy of the middle 80% of its filled states, over all its element's atoms, and its marks are the means around their 10% and 90% points. Its count includes its share of the bonds, so a formally empty shell has one too.", "Energies are from the valence-band top, and states are counted down to −17 eV. A shell may have gaps between its marks, so its centre is a mean and needn't be a level. Weight in a distant band can pull a mark far out, and the centre too.", "The shares of the highest filled and the lowest empty state are means over any states that are degenerate with them. Those within 0.3 eV can differ, since a flatter band nearby can outweigh that state.", "The rest of the states lies in shells that aren't named, such as most elements' outer s, or in no orbital, as between the atoms. Most metals' empty p shells aren't projected on, so their neighbours' counts and shares take in part of that weight.", "The empty d shell of Ba is projected on for the shares, and not for the counts.", "The d shell of Ba is wide enough to take in part of the neighbours' states, so its weight in the filled states can be too high.", "These states are calculated without spin–orbit coupling, which would split Ba 5p, In 5p and Se 4p.", "The remaining notes are on the crystal's structure and ground state.", "The gap in r²SCAN+rVV10 is typically 20 to 30% too narrow, by our tests."], "structure": {"cell": {"a": 8.527, "c": 15.142}, "sites": [["Ba", "4a", 0, 0, 0.25], ["Ba", "8h", 0.1527, 0.6527, 0], ["In", "4b", 0, 0.5, 0.25], ["Se", "16l", 0.1627, 0.6627, 0.3575], ["Cl", "4c", 0, 0, 0]], "relaxed_in": "r²SCAN+rVV10", "starting_structure": "a measured one from the Crystallography Open Database"}, "values": {"filled_shells": {"Ba 5p": {"electrons_per_atom": 6.0, "centre_eV": -12.34, "lower_mark_eV": -12.9, "upper_mark_eV": -11.3}, "In 5s": {"electrons_per_atom": 1.0, "centre_eV": -6.0, "lower_mark_eV": -12.2, "upper_mark_eV": -4.6}, "In 5p": {"electrons_per_atom": 1.7, "centre_eV": null, "lower_mark_eV": null, "upper_mark_eV": -1.8}, "Se 4p": {"electrons_per_atom": 5.1, "centre_eV": -1.27, "lower_mark_eV": -3.2, "upper_mark_eV": -0.4}, "Cl 3p": {"electrons_per_atom": 5.8, "centre_eV": -2.97, "lower_mark_eV": -3.3, "upper_mark_eV": -1.8}}, "shares_within_0.3_eV_of_the_valence_band_top_percent": {"Se 4p": 89, "Ba 5d": 7, "Cl 3p": 1, "the rest": 3}, "shares_within_0.3_eV_of_the_conduction_band_bottom_percent": {"Ba 5d": 52, "In 5s": 22, "Se 4p": 13, "the rest": 12}, "shares_of_the_highest_filled_state_percent": {"Se 4p": 94, "Ba 5d": 2, "Cl 3p": 1, "the rest": 3}, "shares_of_the_lowest_empty_state_percent": {"Ba 5d": 56, "In 5s": 22, "Se 4p": 10, "the rest": 12}}, "ground_state": {"method": "r²SCAN+rVV10", "program": "our DFT code", "energy_above_hull_meV_per_atom": 0, "magnetic_order": "none"}, "notes_on_the_results": {"notes": ["Part of In 5p lies far down, among the s bands, which pull its lower mark down to −12.3 eV, and can pull its centre too, which comes out at −5.12 eV, so neither is given as a value.", "The highest energy at which Ba 5p holds most of the states is −11.87 eV, with no empty range between that and the next filled states."]}, "run_times": {"this_property": ["Our DFT code, r²SCAN+rVV10 single point with density of states, 2 runs (18 atoms, 4×4×4 k-mesh, 8×8×8 k-mesh for the density of states): 43 to 50 s each on 16 vCPUs (AMD EPYC).", "Of these, the runs added for the analysis of the shells (methods run: r²SCAN+rVV10) used 11 vCPU-minutes.", "Of these, the runs added for the analysis of the band edges (methods run: r²SCAN+rVV10) used 13 vCPU-minutes.", "A calculation may also rest on runs that weren't added for it."]}}